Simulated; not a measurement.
{"formula": "Ba2NiRuSi2", "space_group": "P-4m2", "property": "magnetic ground state among collinear orders", "method": {"name": "r²SCAN+rVV10", "program": "dft", "known_error": "On metals with no moment on V to Ni or in an f shell in our tests, it told rightly whether a magnet has a net moment or is an antiferromagnet in 4 of 7, gave moments to 7 of 18 that have no magnetic order, and made weak magnets' moments several times too large. Its competing phases and elements may have used any of our builds. Put on one zero, their energies agreed within 0.13 meV per atom in nine of ten, but about one magnetic run in fifty ended in another state."}, "notes": ["The moments are spins alone, and a site's is that within a sphere whose radius is about 0.4 of its atom's shortest bond."], "caution": "Some of these results are doubtful; see the notes after them.", "values": {"magnetic_order": "antiferromagnetic", "kind_of_order_is_decided_in_this_method": true, "net_moment_μB_per_formula_unit": 0.0, "site_moments_μB": {"Ba": [0.05, -0.05]}, "list_of_orders": [{"order": "the ground state's order (spins opposed in none of the Ba–Ba pairs at 4.01 Å and all at 6.52 Å)", "energy_meV_per_magnetic_atom": -4.3}, {"order": "parallel spins", "energy_meV_per_magnetic_atom": 0}, {"order": "spins opposed in half of the Ba–Ba pairs at 4.01 Å", "energy_meV_per_magnetic_atom": 7.6}, {"order": "spins opposed in all of the Ba–Ba pairs at 4.01 Å and half at 6.52 Å", "energy_meV_per_magnetic_atom": 11.7}]}, "structure": {"cell": {"a": 4.011, "c": 9.936}, "sites": [["Ba", "2g", 0, 0.5, 0.2948], ["Ni", "1a", 0, 0, 0], ["Ru", "1b", 0.5, 0.5, 0], ["Si", "2g", 0, 0.5, 0.8805]], "relaxed_in": "r²SCAN+rVV10", "starting_structure": "a calculated one from the Open Quantum Materials Database"}, "ground_state": {"method": "r²SCAN+rVV10", "program": "dft", "energy_above_hull_meV_per_atom": 0}, "notes_on_the_results": {"notes": ["By their coarse meshes of k-points, the list's energies can be several meV off.", "Spins are parallel out to 5.67 Å, and opposed in all of the Ba–Ba pairs at 6.51 Å and in none at 7.54 Å. Each spin is spread over several atoms or lies between them. The spin density's absolute value adds up to 0.74 μB per formula unit, and the moments within atomic spheres, without their signs, to 0.10. The state that counts as parallel spins has a net moment of 0.70 μB per formula unit. DFT often gives a metal weak moments that the real one lacks, so this one's may not be real.", "This is the lowest state found from 15 collinear starts. The list's distances and energies, per Ba, are from rougher runs with fewer k-points, on the structure relaxed from parallel spins. With the two compared states relaxed and with the full k-points, this state lies 2.2 meV per Ba below parallel spins. Most of the moment lies outside the spheres of the atoms that count as magnetic, so these energies aren't couplings between those atoms' spins. The list leaves out the starts that lost their opposed spins, or that were compared only on other k-points. On the structure relaxed from parallel spins, this order lies 2.1 meV per Ba below them with the full k-points, and 2.0 below them with a finer mesh."]}}